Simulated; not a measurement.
{"formula": "Sr2NiIn2", "space_group": "C2/m", "property": "orbital make-up of the electronic states", "method": {"name": "r²SCAN, with Löwdin's projections of the states", "program": "our DFT code", "known_error": "In our tests on 61 crystals, our DFT code and VASP agreed within 0.05 eV on a centre and 1 point on a share nine times in ten, but another choice of orbitals often changes a share by 10 to 60% of itself, and typically moves a centre by 0.1 eV, or by 0.3 for an early metal's d and 0.7 for a metal's p."}, "notes": ["Our DFT code projects the states on free atoms' orbitals, made orthogonal by Löwdin's method, and our own script averages over energy, so counts and shares are approximate.", "A shell's centre is the mean energy of the middle 80% of its filled states, over all its element's atoms, and its marks are the means around their 10% and 90% points. Its count includes its share of the bonds, so a formally empty shell has one too.", "Energies are from the Fermi level, and states are counted down to −12 eV, or −17 for In 5s and In 5p. A shell may have gaps between its marks, so its centre is a mean and needn't be a level. Weight in a distant band can pull a mark far out, and the centre too.", "Densities of states are of both spins, and are converged to about 5%, except beside narrow peaks and in dips. Those at the Fermi level are averaged over about 0.1 eV, so beside a steep edge they take in its tail.", "The rest of the states lies in shells that aren't named, such as most elements' outer s, or in no orbital, as between the atoms. Most metals' empty p shells aren't projected on, so their neighbours' counts and shares take in part of that weight.", "The empty d shell of Sr is projected on for the shares, and not for the counts.", "The d shell of Sr is wide enough to take in part of the neighbours' states, so its weight at the Fermi level can be too high.", "These states are calculated without spin–orbit coupling, which would split In 5p."], "values": {"filled_shells": {"Ni 3d": {"electrons_per_atom": 9.0, "centre_eV": -1.38, "lower_mark_eV": -2.0, "upper_mark_eV": -0.8}, "In 5s": {"electrons_per_atom": 1.5, "centre_eV": -5.35, "lower_mark_eV": -7.1, "upper_mark_eV": -2.2}, "In 5p": {"electrons_per_atom": 2.7, "centre_eV": -1.69, "lower_mark_eV": -4.4, "upper_mark_eV": -0.3}}, "states_at_the_fermi_level_per_eV_per_atom": 0.56, "mean_states_per_eV_per_atom_in_ranges_from_the_fermi_level": {"−1.5 to 0 eV": 1.25, "−0.3 to 0 eV": 0.62, "0 to 0.3 eV": 0.68, "0 to 1.5 eV": 0.65}, "shares_at_the_fermi_level_percent": {"In 5p": 43, "Sr 4d": 29, "Ni 3d": 18, "In 5s": 2, "the rest": 7}, "states_at_the_fermi_level_per_eV_per_atom_of_its_element": {"Sr 4d": 0.41, "Ni 3d": 0.51, "In 5s": 0.035, "In 5p": 0.6}}, "structure": {"cell": {"a": 12.153, "b": 4.341, "c": 12.003, "beta": 115.13}, "sites": [["Sr", "4i", 0.0091, 0, 0.16], ["Sr", "4i", 0.1941, 0, 0.6202], ["Ni", "4i", 0.3095, 0, 0.1709], ["In", "4i", 0.3042, 0, 0.9395], ["In", "4i", 0.4838, 0, 0.6218]], "relaxed_in": "r²SCAN", "starting_structure": "a calculated one from the Alexandria database"}, "ground_state": {"method": "r²SCAN", "program": "our DFT code", "energy_above_hull_meV_per_atom": 81, "magnetic_order": "none"}, "notes_on_the_results": {"notes": ["Within 1.5 eV of the Fermi level the density of states, per eV and atom and averaged over about 0.1 eV, is highest (3.18) at −1.30 eV. It stays above half of that from −1.68 to −1.12 eV, which reaches beyond those 1.5 eV. Within 1.5 eV of the Fermi level it is lowest (0.44) at +0.85 eV."]}, "run_times": {"this_property": ["Our DFT code, r²SCAN single point with density of states, 2 runs (10 atoms, 9×9×9 k-mesh, 17×17×17 k-mesh for the density of states): 3.1 to 3.3 min each on 16 vCPUs (AMD EPYC).", "Of these, the runs added for the analysis of the shells (methods run: r²SCAN) used 53 vCPU-minutes.", "Of these, the runs added for the analysis of the Fermi level (methods run: r²SCAN) used 50 vCPU-minutes.", "A calculation may also rest on runs that weren't added for it."]}}